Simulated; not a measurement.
{"formula": "Ce2EuS2F4", "space_group": "I4/mmm", "property": "Bader charges", "method": {"name": "r²SCAN, with Bader's analysis of the density", "program": "our DFT code", "known_error": "In our tests on over 100 crystals, our DFT code's and VASP's mean charges of an element differed by 0.01 e in the median, and by about 0.3 e at most, in perchlorates, where our DFT code's match a calculation with all the electrons."}, "notes": ["A Bader charge is not an oxidation state: in a salt it's usually smaller, and in an alloy it also counts how the atoms share the space.", "Our own script averages the atoms' charges, and gives any maximum of the density on a bond between two like atoms of a non-metal or metalloid to those atoms.", "Electrons between the atoms, as in an electride, count as an atom's unless the density has a maximum there.", "The remaining notes are on the crystal's structure and ground state.", "r²SCAN leaves the 4f electron of trivalent Ce at the Fermi level, which can make an insulator a metal. A partly filled 4f shell has several states in r²SCAN, and a calculation can end in one that is up to 0.1 eV per atom above the lowest. r²SCAN can make the volume of a compound of divalent Eu 5% too small.", "r²SCAN can give a metal moments that are too large, or that the real one lacks, and can choose the wrong order."], "caution": "The crystal's structure or ground state is in some doubt; see the notes after the results.", "structure": {"cell": {"a": 4.019, "c": 19.703}, "sites": [["Ce", "4e", 0, 0, 0.343], ["Eu", "2a", 0, 0, 0], ["S", "4e", 0, 0, 0.196], ["F", "8g", 0, 0.5, 0.0716]], "relaxed_in": "r²SCAN", "starting_structure": "a calculated one, made by putting other elements into a structure from the Materials Project or the Crystallography Open Database and relaxing it with the learned potential PET-OMat"}, "values": {"mean_charges_e": {"Ce": 2.02, "Eu": 1.83, "S": -1.26, "F": -0.84}, "mean_basin_volumes_Å3": {"Ce": 18.5, "Eu": 16.8, "S": 25.8, "F": 13.4}}, "ground_state": {"method": "r²SCAN", "program": "our DFT code", "energy_above_hull_meV_per_atom": 17, "magnetic_order": "ferromagnetic", "kind_of_order_is_decided_in_this_method": false}, "notes_on_the_results": {"notes": ["The remaining notes are on the crystal's structure and ground state.", "The magnetic order is undecided, since the lowest states are too close to rank with confidence.", "A distortion to a lower symmetry strains the crystal by up to 0.2%, which is averaged out in the structure that is given.", "r²SCAN puts europium's filled 4f states too high, which often closes a gap, and then makes its magnetic order unreliable. In that functional the crystal's electrons nearly fill whole bands, so the real one may well be a semiconductor."]}, "run_times": {"this_property": ["Our DFT code, r²SCAN single point with Bader charges (9 atoms, 576 k-points, spin-polarised): 1.8 min on 16 vCPUs (Intel Xeon)."]}}